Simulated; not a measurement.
{"material": "amorphous Sn₅₇Al₃₅Zn₈ oxide", "nominal_atomic_percent": {"Al": 12.75, "O": 63.57, "Sn": 20.77, "Zn": 2.91}, "how_its_cells_were_made": "The learned potential PET-MAD-S 1.6 cooled 6 melts of about 99 atoms (starting temperature 3400 to 3600 K) at 75 to 78 K/ps, with its pressure corrected to DFT's, to 45% of their starting temperature, and then to 300 K in a few ps. VASP, in r²SCAN+rVV10 without spin, then relaxed each glass's atoms and volume at 0 K. Springs kept the hot anions from pairing. So fast a quench leaves more disorder than a real glass has, and the composition may really crystallise or unmix.", "cell": "Number 3 of 6. One cell's values scatter about the glass's.", "atoms_in_the_cell": {"Al": 14, "O": 66, "Sn": 21, "Zn": 3}, "structure": {"method": "A learned potential's quench, last relaxed in r²SCAN+rVV10 by our DFT code.", "cubic_cell_side_angstrom": 10.768, "positions_angstrom": {"Al": [[8.14, 8.56, 4.15], [5.04, 3.95, 2.48], [4.04, 6.14, 5.82], [2.7, 8.6, 0.55], [4.7, 4.09, 10.43], [8.65, 3.45, 7.24], [10.04, 4.79, 9.82], [7.33, 8.4, 1.11], [2.36, 3.75, 4.36], [5.78, 9.76, 9.77], [2.94, 1.5, 6.48], [0.82, 0.7, 1.66], [6.15, 5.88, 1.09], [10.73, 5.16, 6.02]], "O": [[9.08, 1.55, 4.68], [4.07, 9.76, 3.66], [5.09, 5.81, 10.43], [5.83, 3.36, 9.32], [1.77, 1.96, 0.88], [2.93, 7.52, 1.95], [9.04, 4.45, 0.46], [3.63, 10.64, 6.54], [5.88, 8.54, 2.28], [6.5, 3.4, 3.54], [0.93, 8.45, 0.14], [8.98, 4.9, 6.26], [1.74, 9.12, 5.5], [4.54, 2.41, 6.72], [0.72, 0.73, 3.44], [3.1, 4.09, 9.64], [2.16, 0.39, 9.27], [8.64, 4.18, 8.81], [1.03, 0.6, 6.72], [2.93, 7.55, 9.77], [0.28, 6.6, 5.06], [7.64, 6.64, 1.31], [7.77, 1.66, 9.18], [3.02, 4.62, 5.86], [1.73, 4.59, 2.73], [4.09, 3.54, 3.9], [7.48, 9.81, 8.9], [8.46, 8.9, 2.48], [8.94, 7.7, 7.0], [3.02, 6.59, 4.34], [4.85, 7.73, 5.46], [6.32, 8.0, 10.25], [0.65, 3.83, 5.1], [2.31, 1.99, 4.91], [4.57, 1.29, 1.53], [6.78, 9.34, 4.94], [4.98, 8.95, 8.19], [0.35, 3.25, 9.79], [4.2, 9.55, 0.13], [6.75, 6.71, 8.0], [8.85, 8.72, 10.76], [10.44, 6.66, 2.06], [6.91, 0.74, 3.44], [7.08, 2.96, 6.66], [0.85, 8.44, 7.84], [0.79, 8.63, 3.13], [2.18, 10.28, 1.53], [7.93, 6.85, 4.37], [6.45, 0.36, 6.68], [8.16, 1.81, 0.98], [6.24, 4.07, 1.0], [9.43, 9.47, 5.0], [10.12, 0.19, 9.18], [3.79, 3.8, 1.17], [5.05, 0.66, 9.43], [5.2, 5.82, 2.58], [2.12, 2.58, 7.65], [3.78, 6.15, 7.61], [0.88, 5.52, 10.59], [5.71, 5.32, 5.73], [10.08, 2.48, 7.09], [0.78, 5.44, 7.66], [10.12, 10.7, 1.18], [9.74, 6.6, 9.38], [9.33, 3.81, 3.14], [6.8, 10.22, 0.61]], "Sn": [[5.58, 3.38, 5.31], [5.27, 9.55, 6.26], [5.61, 10.57, 2.3], [0.54, 1.61, 8.58], [1.34, 6.59, 3.16], [10.24, 8.64, 1.54], [7.66, 3.29, 10.41], [8.59, 0.15, 10.4], [10.7, 8.38, 6.02], [8.16, 2.3, 2.98], [1.83, 3.94, 0.61], [8.2, 7.9, 8.93], [0.2, 1.83, 5.28], [4.47, 7.59, 3.32], [2.07, 10.03, 3.77], [3.4, 0.68, 0.03], [2.53, 4.48, 7.79], [6.04, 1.75, 8.07], [4.83, 7.13, 9.0], [0.94, 7.16, 9.36], [7.52, 6.32, 6.18]], "Zn": [[2.15, 9.85, 7.59], [8.96, 5.4, 2.18], [7.88, 0.21, 5.34]]}}, "density": {"method": "The volume that VASP's r²SCAN+rVV10 gave after the learned potential's quench.", "known_error": "It was 4% from the measured density (root mean square) in 45 oxide glasses and dense films.", "g_per_cm3": 5.48}, "thermal_conductivity": {"method": "Calculated by the harmonic theory of Allen and Feldman, in r²SCAN+rVV10 without spin, by our plane-wave PAW DFT code. That relaxed the cell's atoms again at its volume, to 0.003 eV/Å, and found its force constants by perturbation theory, at 500 eV and Γ. They were interpolated to 4×4×4 wavevectors, with the long-ranged forces of the Born charges. A mode's diffusivity sums its couplings to the others by the heat flux, and we gave that sum's delta function a Gaussian's standard deviation of 1.2 meV, which is four spacings of the lower half of the modes. The modes have Bose–Einstein statistics, and the structure is frozen at every temperature. Anharmonicity, the long free paths of sound waves, any electrons' heat and a film's interfaces are left out.", "known_error": "It usually reads low, and it failed its check on films. For about 55 bulk oxide glasses at room temperature, it gave a median 0.8 of the measured value, and 0.65 to 1.1 for eight in ten. About a quarter of those were measured as diffusivities, which we multiplied by our own heat capacities. For 19 oxide and nitride films the median was 0.8 too, but that range was 0.5 to 1.6, and it predicted the changes between one laboratory's films no better than assuming none. In–Zn and In–Ga–Zn oxides read 0.45 to 0.75, and no oxide of Hf or Zr could be checked. Other temperatures are nearly unchecked, and the cold values can be much lower still, as Si₃N₄'s was at 100 K.", "at_300_k_w_per_m_k": 0.835, "along_x_y_and_z_at_300_k_w_per_m_k": [0.865, 0.8, 0.84], "by_temperature_w_per_m_k": {"100 K": 0.42, "150 K": 0.578, "200 K": 0.692, "250 K": 0.775, "300 K": 0.835, "400 K": 0.913, "500 K": 0.956, "600 K": 0.983}}, "dielectric_response": {"method": "Perturbation theory in r²SCAN+rVV10 by our DFT code, on a shifted 2×2×2 mesh, with the ions' part from the harmonic modes at Γ. One soft mode can dominate that part in a cell.", "known_error": "These weren't themselves checked against measurements. In 356 oxide cells both constants were a median 2% above those of a method in VASP, whose static constant erred by about 25% against measured oxides. That one was 1.6 to 1.8 times too high for five of nine films with much La or Zr, and only 0.4 to 0.6 of the four highest measured constants, those of Nb₂O₅, SrTa₂O₆, LaLuO₃ and a bismuth borate.", "electronic_dielectric_constant": 3.81, "static_dielectric_constant": 11.4, "mean_born_charges_e": {"Al": 2.89, "O": -2.0, "Sn": 4.02, "Zn": 2.26}}, "run_times": ["r²SCAN+rVV10 relaxation, perturbation theory with a field and Allen–Feldman sums in our DFT code (104 atoms): 557 s on 16 vCPUs (AMD EPYC)."]}